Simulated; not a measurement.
{"series": "Defects on Zn's site in ordered InGaZnO4, at a charge of +1, as scatterers of heat", "what_changes": "the guest", "about": "These values are gathered from the members' own records, and the series may have further members that aren't given here. A pair of members is compared in the methods that have both. The methods disagree on it if two put it in opposite orders, each by more than any stated margin, and it's otherwise too close to tell if one is within that margin. Signs are counted likewise. A percentage is null where the mean size is within the margin. Agreement between methods doesn't show that they're right.", "quantities": [{"quantity": "the thermal resistivity that 1e20 defects per cm³ add at 300 K, in m K/kW", "methods_and_checks": ["Each value is from VASP's force constants in that method, our T-matrix for one defect, and phono3py's Boltzmann equation, with our own sum over the three lowest branches. HSE06 and PBEsol take part of their force constants from r²SCAN, so the three aren't independent. Scattering by free carriers is left out, and for dopants that give them the measured added resistivity is typically four times r²SCAN's. For other impurities r²SCAN's is typically off by a factor of 1.6, either way. Both missed our pass mark of 1.5. Defects nearly always lower the conductivity, so the tally of signs says little here."], "members": [{"member": "B", "r²SCAN": 10.3, "HSE06": 13.0, "PBEsol": 10.6}, {"member": "Al", "r²SCAN": 4.11, "HSE06": 3.89, "PBEsol": 4.0}, {"member": "Sc", "r²SCAN": 1.9, "HSE06": 1.79, "PBEsol": 1.96}, {"member": "V", "r²SCAN": 2.06, "HSE06": 1.9}, {"member": "Mn", "r²SCAN": 3.91, "HSE06": 3.91, "PBEsol": 4.75}, {"member": "Fe", "r²SCAN": 1.71, "HSE06": 1.67, "PBEsol": 1.72}, {"member": "Co", "r²SCAN": 2.84, "HSE06": 3.71}, {"member": "As", "note": "It's rough in PBEsol, for a reason that its own record gives. ", "r²SCAN": 15.3, "HSE06": 18.5, "PBEsol": 25.5}, {"member": "Y", "r²SCAN": 8.96, "HSE06": 7.55, "PBEsol": 8.44}, {"member": "Ag", "r²SCAN": 11.8, "HSE06": 12.6, "PBEsol": 11.7}, {"member": "Sb", "r²SCAN": 37.5, "HSE06": 36.7}, {"member": "La", "r²SCAN": 29.4, "HSE06": 25.1, "PBEsol": 27.9}, {"member": "Gd", "r²SCAN": 18.7, "HSE06": 16.0, "PBEsol": 18.5}, {"member": "Er", "r²SCAN": 14.1, "HSE06": 13.0, "PBEsol": 14.4}, {"member": "Au", "r²SCAN": 15.7, "HSE06": 17.0, "PBEsol": 16.2}], "agreement": {"all methods": {"on_each_member's_sign": {"agree": 15, "disagree": 0}, "on_each_pair's_order": {"agree": 99, "disagree": 5, "too_close_to_tell": 1}}, "HSE06 against r²SCAN": {"on_each_member's_sign": {"agree": 15, "disagree": 0}, "on_each_pair's_order": {"agree": 99, "disagree": 5, "too_close_to_tell": 1}, "mean_difference": -0.131, "mean_absolute_difference_as_percent_of_the_mean_size": 11.1, "mean_absolute_difference_in_changes_between_members_as_percent_of_their_mean_size": 18.4}, "PBEsol against r²SCAN": {"on_each_member's_sign": {"agree": 12, "disagree": 0}, "on_each_pair's_order": {"agree": 63, "disagree": 3}, "mean_difference": 0.815, "mean_absolute_difference_as_percent_of_the_mean_size": 10.8, "mean_absolute_difference_in_changes_between_members_as_percent_of_their_mean_size": 24.4}}}, {"quantity": "the fall in the conductivity, as a mean over directions, at 300 K with 1e20 defects per cm³, in per cent", "methods_and_checks": ["Each value is from VASP's force constants in that method, our T-matrix for one defect, and phono3py's Boltzmann equation, with our own sum over the three lowest branches. HSE06 and PBEsol take part of their force constants from r²SCAN, so the three aren't independent. Scattering by free carriers is left out, and for dopants that give them the measured added resistivity is typically four times r²SCAN's. For other impurities r²SCAN's is typically off by a factor of 1.6, either way. Both missed our pass mark of 1.5. Defects nearly always lower the conductivity, so the tally of signs says little here."], "members": [{"member": "B", "r²SCAN": 20.2, "HSE06": 24.8, "PBEsol": 19.8}, {"member": "Al", "r²SCAN": 9.2, "HSE06": 9.0, "PBEsol": 8.5}, {"member": "Sc", "r²SCAN": 4.5, "HSE06": 4.4, "PBEsol": 4.4}, {"member": "V", "r²SCAN": 4.8, "HSE06": 4.6}, {"member": "Mn", "r²SCAN": 8.8, "HSE06": 9.1, "PBEsol": 10.0}, {"member": "Fe", "r²SCAN": 4.0, "HSE06": 4.1, "PBEsol": 3.9}, {"member": "Co", "r²SCAN": 6.5, "HSE06": 8.6}, {"member": "As", "note": "It's rough in PBEsol, for a reason that its own record gives. ", "r²SCAN": 27.4, "HSE06": 32.0, "PBEsol": 37.3}, {"member": "Y", "r²SCAN": 18.1, "HSE06": 16.1, "PBEsol": 16.4}, {"member": "Ag", "r²SCAN": 22.5, "HSE06": 24.3, "PBEsol": 21.4}, {"member": "Sb", "r²SCAN": 48.0, "HSE06": 48.3}, {"member": "La", "r²SCAN": 42.0, "HSE06": 39.0, "PBEsol": 39.4}, {"member": "Gd", "r²SCAN": 31.5, "HSE06": 29.0, "PBEsol": 30.1}, {"member": "Er", "r²SCAN": 25.7, "HSE06": 25.0, "PBEsol": 25.1}, {"member": "Au", "r²SCAN": 27.8, "HSE06": 30.2, "PBEsol": 27.4}], "agreement": {"margin": 1.0, "all methods": {"on_each_member's_sign": {"agree": 15, "disagree": 0}, "on_each_pair's_order": {"agree": 93, "disagree": 2, "too_close_to_tell": 10}}, "HSE06 against r²SCAN": {"on_each_member's_sign": {"agree": 15, "disagree": 0}, "on_each_pair's_order": {"agree": 93, "disagree": 2, "too_close_to_tell": 10}, "mean_difference": 0.5, "mean_absolute_difference_as_percent_of_the_mean_size": 8.3, "mean_absolute_difference_in_changes_between_members_as_percent_of_their_mean_size": 16.1}, "PBEsol against r²SCAN": {"on_each_member's_sign": {"agree": 12, "disagree": 0}, "on_each_pair's_order": {"agree": 62, "disagree": 1, "too_close_to_tell": 3}, "mean_difference": 0.167, "mean_absolute_difference_as_percent_of_the_mean_size": 8.4, "mean_absolute_difference_in_changes_between_members_as_percent_of_their_mean_size": 19.6}}}, {"quantity": "the guest's mean stiffness against being moved alone, as a change in per cent from that of the atom that it replaces", "methods_and_checks": ["Each value is from VASP's force constants in that method, our T-matrix for one defect, and phono3py's Boltzmann equation, with our own sum over the three lowest branches. HSE06 and PBEsol take part of their force constants from r²SCAN, so the three aren't independent. Scattering by free carriers is left out, and for dopants that give them the measured added resistivity is typically four times r²SCAN's. For other impurities r²SCAN's is typically off by a factor of 1.6, either way. Both missed our pass mark of 1.5."], "members": [{"member": "B", "r²SCAN": 83.0, "HSE06": 91.0, "PBEsol": 89.0}, {"member": "Al", "r²SCAN": 111.0, "HSE06": 108.0, "PBEsol": 101.0}, {"member": "Sc", "r²SCAN": 87.0, "HSE06": 87.0, "PBEsol": 85.0}, {"member": "V", "r²SCAN": 100.0, "HSE06": 100.0}, {"member": "Mn", "r²SCAN": 55.0, "HSE06": 56.0, "PBEsol": 52.0}, {"member": "Fe", "r²SCAN": 73.0, "HSE06": 78.0, "PBEsol": 66.0}, {"member": "Co", "r²SCAN": 47.0, "HSE06": 50.0}, {"member": "As", "note": "It's rough in PBEsol, for a reason that its own record gives. ", "r²SCAN": 81.0, "HSE06": 98.0, "PBEsol": 41.0}, {"member": "Y", "r²SCAN": 83.0, "HSE06": 86.0, "PBEsol": 85.0}, {"member": "Ag", "r²SCAN": 55.0, "HSE06": 68.0, "PBEsol": 60.0}, {"member": "Sb", "r²SCAN": 51.0, "HSE06": 52.0}, {"member": "La", "r²SCAN": 56.0, "HSE06": 60.0, "PBEsol": 59.0}, {"member": "Gd", "r²SCAN": 87.0, "HSE06": 89.0, "PBEsol": 90.0}, {"member": "Er", "r²SCAN": 95.0, "HSE06": 98.0, "PBEsol": 98.0}, {"member": "Au", "r²SCAN": 127.0, "HSE06": 148.0, "PBEsol": 135.0}], "agreement": {"margin": 2.0, "all methods": {"on_each_member's_sign": {"agree": 15, "disagree": 0}, "on_each_pair's_order": {"agree": 85, "disagree": 9, "too_close_to_tell": 11}}, "HSE06 against r²SCAN": {"on_each_member's_sign": {"agree": 15, "disagree": 0}, "on_each_pair's_order": {"agree": 89, "disagree": 3, "too_close_to_tell": 13}, "mean_difference": 5.2, "mean_absolute_difference_as_percent_of_the_mean_size": 7.1, "mean_absolute_difference_in_changes_between_members_as_percent_of_their_mean_size": 26.5}, "PBEsol against r²SCAN": {"on_each_member's_sign": {"agree": 12, "disagree": 0}, "on_each_pair's_order": {"agree": 52, "disagree": 5, "too_close_to_tell": 9}, "mean_difference": -2.67, "mean_absolute_difference_as_percent_of_the_mean_size": 9.3, "mean_absolute_difference_in_changes_between_members_as_percent_of_their_mean_size": 48.4}}}]}